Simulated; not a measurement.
{"formula": "TlFeS2", "space_group": "C2/m", "property": "dielectric response", "method": {"name": "r²SCAN finite displacements for the vibrations and the Born charges, by forces and Berry phases, and HSE06 perturbation theory for the electronic permittivity, at 0 K, in its magnetic order", "program": "dft", "known_error": "In our tests of this method on magnetic insulators in which HSE06 gave a value, most of them with a U, the electronic permittivity was typically 5% from the measured one (12 crystals, whose mean errors reached 10%), and the static one typically 7% (15, many measured at room temperature, whose mean errors reached 21%)."}, "notes": ["Perturbation theory here doesn't take r²SCAN with spin, so the electronic permittivity is HSE06's, on the same structure.", "The indices and the reflectance, at normal incidence, hold well below the gap and above the vibrations, and the polarisability is by Clausius and Mossotti's relation. A single permittivity is a mean over directions, and the single index and the reflectance follow from the mean electronic permittivity. The principal indices are listed lowest first, and the birefringence is their spread.", "Tensors have x along a and y in the plane of a and b, and a Born tensor is that of the atom at its site's listed position, with a row for each direction of the field. An element's sites are numbered in the structure's order.", "The listed frequencies are harmonic, at Γ and transverse, with each degenerate set given once. Stability away from Γ wasn't calculated.", "The values leave out spin–orbit coupling.", "The remaining notes are on the crystal's structure and ground state.", "r²SCAN can choose the wrong magnetic order, or give one to a crystal that really has none."], "caution": "Some of these results are doubtful; see the notes after them.", "values": {"static_permittivity": 23.1, "electronic_permittivity": 6.74, "ionic_permittivity": 16.4, "refractive_index": 2.6, "principal_refractive_indices": [2.439, 2.518, 2.815], "birefringence": 0.376, "reflectance_below_the_gap": 0.197, "electronic_polarisability_Å3_per_formula_unit": 15.4, "static_permittivity_tensor": [[21.4, 0, -3.7], [0, 30.8, 0], [-3.7, 0, 17.2]], "electronic_permittivity_tensor": [[6.16, 0, 0.19], [0, 7.93, 0], [0.19, 0, 6.13]], "born_charges_e": [{"site": "Tl", "mean": 2.1, "tensor": [[2.21, 0, -0.15], [0, 1.86, 0], [0.06, 0, 2.22]]}, {"site": "Fe", "mean": 1.42, "tensor": [[0.98, 0, 0.47], [0, 2.27, 0], [-0.06, 0, 1.0]]}, {"site": "S1", "mean": -1.81, "tensor": [[-2.28, 0, -0.15], [0, -2.08, 0], [-0.23, 0, -1.06]]}, {"site": "S2", "mean": -1.7, "tensor": [[-0.91, 0, -0.17], [0, -2.04, 0], [0.23, 0, -2.16]]}], "infrared_active_frequencies_cm-1": [32, 44, 66, 153, 161, 273, 309, 371, 381], "permittivity_that_each_adds": [7.04, 5.66, 2.66, 0.03, 0.06, 0.0, 0.57, 0.21, 0.16], "other_optical_frequencies_cm-1": [25, 36, 48, 93, 117, 128, 165, 240, 295, 301, 358, 387], "highest_polar_longitudinal_frequency_cm-1": 397}, "structure": {"cell": {"a": 11.929, "b": 5.364, "c": 6.953, "beta": 118.03}, "sites": [["Tl", "4i", 0.1777, 0, 0.6458], ["Fe", "4g", 0, 0.2498, 0], ["S", "4i", 0.166, 0, 0.0832], ["S", "4i", 0.4619, 0, 0.7215]], "relaxed_in": "r²SCAN", "starting_structure": "a measured one from the Crystallography Open Database"}, "ground_state": {"method": "r²SCAN", "program": "dft", "energy_above_hull_meV_per_atom": 0, "magnetic_order": "antiferromagnetic"}, "notes_on_the_results": {"notes": ["Of the 16.4 that the ions add to the mean permittivity, 7.04 comes from the vibration at 32 cm⁻¹ (kinetic energy 37% Tl, 33% S and 30% Fe), 5.66 from that at 44 cm⁻¹ (37% Tl, 32% S and 31% Fe) and 2.66 from that at 66 cm⁻¹ (37% Tl, 33% S and 30% Fe). The polar vibrations' mean frequency, weighted by what each adds and taken over inverse squares, is 40 cm⁻¹.", "The lowest optical vibration's kinetic energy is 100% Tl, and the highest one's 53% S and 47% Fe.", "Where the gap without exact exchange is narrow or closed, as it is here, HSE06's electronic permittivity can be far off.", "Whether it has a gap depends on its magnetic state, since it is a metal in at least one other that was tried.", "The structure's symmetry forbids piezoelectricity.", "For comparison, the crystal was relaxed again and calculated wholly in PBEsol, with a U of 3.5 eV on Fe. Its volume there is 5.0% smaller. Its gap on the k-mesh is then 1.16 eV. That gives a mean electronic permittivity of 9.59 and a static one of 27.0, with the lowest vibration at 25 cm⁻¹. That relaxation, and any run in PBEsol with phonons or Berry phases, count in this record's times, but not in its values.", "The remaining notes are on the crystal's structure and ground state.", "Without a U, the gap in r²SCAN of a compound with moments on an open d shell can be several times too narrow."]}, "run_times": {"this_property": ["r²SCAN finite-difference Γ-point phonons with their ground state, 2 runs (16 atoms, spin-polarised): 4.0 min (64 k-points) and 12 min (240 k-points) on 16 vCPUs (Intel Xeon).", "r²SCAN single point with Berry-phase polarisation, 16 runs (16 atoms, 7×7×7 k-mesh, spin-polarised): 18 s to 3.7 min each on 16 vCPUs, summing to 34 min.", "HSE06 single point (16 atoms, 25 k-points, spin-polarised): 45 s on 16 vCPUs (Intel Xeon).", "HSE06 DFPT permittivity and Born charges with their ground state (16 atoms, 25 k-points, further k-points of its own for the field's response, spin-polarised): 10 min on 32 vCPUs (Intel Xeon).", "PBEsol+U single point (16 atoms, 30 k-points, spin-polarised): 15 s on 4 vCPUs (AMD EPYC).", "PBEsol+U relaxation, 2 runs (16 atoms, spin-polarised): 10 s (120 k-points, 2 steps) and 13 s (30 k-points, 8 steps) on 16 vCPUs (AMD EPYC).", "PBEsol+U single point with band energies, 3 runs (16 atoms, 120 k-points, spin-polarised): from 10 s (bands at 10 k-points) to 23 s (bands at 65 k-points) on 16 vCPUs (AMD EPYC), summing to 48 s.", "PBEsol+U DFPT Γ-point phonons, permittivity and Born charges with their ground state (16 atoms, 72 k-points, further k-points of its own for the field's response, spin-polarised): 4.1 min on 16 vCPUs (Intel Xeon).", "PBEsol+U DFPT Γ-point phonons with their ground state (16 atoms, 240 k-points, spin-polarised): 5.3 min on 16 vCPUs (Intel Xeon).", "Together these used 22 vCPU-hours."]}}